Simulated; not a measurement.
{"formula": "Rb2NiNp3O12", "space_group": "R-3m", "property": "refractive index and optical absorption", "method": {"name": "r²SCAN by independent particles, moved to HSE06's gap, without excitons, local fields, phonons or spin–orbit coupling", "program": "dft", "known_error": "We have no test on magnets, and in our tests on 54 other crystals with direct gaps over 1.2 eV, it missed the refractive index measured below the gap by 3% on average."}, "notes": ["Spin–orbit coupling, which is left out, splits a partly filled f shell, and may change the gap and this spectrum markedly.", "The onsets share the error of HSE06's gap. We have no test on such magnets, and in our tests on four magnetic dioxides of actinides HSE06 missed the measured gap by 0.3 eV on average.", "Coordinates of k are in the reciprocal axes of the conventional cell.", "The remaining notes are on the crystal's structure and ground state.", "A partly filled 5f shell has several states in r²SCAN, and a calculation can end in one that is up to 0.1 eV per atom above the lowest, with another gap and another ranking of the magnetic orders.", "The ground state's moments on neptunium are the spins alone, without the orbital moments that spin–orbit coupling brings. The real moments on neptunium, and their order, may be quite different, or they may vanish.", "r²SCAN puts the filled 5f levels of neptunium too high and the empty ones too low, so the real gap may be much wider than r²SCAN's, as it was by 1.5 to 2 eV in our tests of three dioxides.", "The ground state's two gaps alone don't show whether spin–orbit coupling has inverted the bands.", "With spin–orbit coupling a gap in r²SCAN is usually too narrow, unless the bands are inverted, so it needn't be nearer the real one than the gap without.", "r²SCAN can choose the wrong magnetic order, or give one to a crystal that really has none."], "caution": "Some of these results are doubtful; see the notes after them.", "structure": {"cell": {"a": 7.84, "c": 17.218}, "sites": [["Rb", "6c", 0, 0, 0.3726], ["Ni", "3a", 0, 0, 0], ["Np", "9d", 0.5, 0, 0.5], ["O", "18h", 0.1232, 0.8768, 0.9362], ["O", "18h", 0.1293, 0.8707, 0.1953]], "relaxed_in": "r²SCAN", "starting_structure": "a calculated one from the Alexandria database"}, "values": {"refractive_index_at_long_wavelengths": 2.07, "electronic_permittivity": 4.29, "refractive_index_at_589_nm": 2.16, "refractive_index_at_589_nm_by_polarisation": {"across c": 2.16, "along c": 2.15}, "birefringence_at_long_wavelengths": 0.019, "birefringence_at_589_nm": 0.014, "abbe_number": 14, "onset_of_direct_absorption_at_1_per_μm_eV": 2.77, "onset_above_band_gap_eV": 0.02, "onset_of_direct_absorption_at_10_per_μm_eV": 4.05, "direct_absorption_at_589_nm_per_μm": 0, "efficiency_of_an_ideal_solar_cell_0.5_μm_thick_by_direct_absorption_percent": 3.4}, "ground_state": {"method": "r²SCAN", "program": "dft", "energy_above_hull_meV_per_atom": 51, "magnetic_order": "ferromagnetic"}, "notes_on_the_results": {"notes": ["Every transition is moved up by 2.15 eV, which makes the least direct gap 2.77 eV, as in HSE06. That is also its band gap, to within 0.02 eV.", "The transition across r²SCAN's least direct gap, at the zone-boundary point k = (0.5, 0, 0.5), is forbidden or nearly so: its Kane energy 2|p|²/m is under 0.01 eV. The first transition at that point whose mean Kane energy is 1 eV or more lies 2.85 eV higher.", "Some polarisation reaches 1 per μm at 2.77 eV, but from 2.89 to 3.22 eV none does, and only at 3.62 eV do they all. By axis, it is first reached at 2.77 eV across c and 3.62 eV along c. In between, the strongest absorption falls back to 0.00 per μm, at 2.96 eV.", "Up to 10 eV, the mean ε₂, smoothed by 0.1 eV, has peaks of 4.6 at 4.7 eV and 4.4 at 7.7 eV.", "Sunlight (AM1.5G) offers 3.5 mA/cm² above the band gap of 2.75 eV, of which a film 500 nm thick on a mirror, with no reflection at its front, absorbs 1.5. With only the radiative loss of a perfect absorber with that gap, a film's efficiency would be 3.4%. That is as uncertain as the absorption near the edge.", "The shift exceeds the gap that it corrects, so the strength of the absorption near the edge is uncertain. Where that absorption is strong, the index is uncertain too, even at long wavelengths. In a magnet one shift for all transitions is crude, and those within an ion's own shell, which colour many such crystals, are missing. Its magnetic order, with its orbitals, has less symmetry than the given structure, and so adds to any difference between polarisations. Domains, or warmth, would average that part out. With Np, spin–orbit coupling could lower the edge by anything from almost nothing to about 1.2 eV, and no value from this spectrum is corrected for that. If p, d or f levels of Np form a band edge, spin–orbit coupling mixes them, which can brighten a weak or forbidden transition, though not one that parity forbids, and can shrink the spread between polarisations. r²SCAN misplaces the f levels of Np, so the transitions from or to them are unreliable.", "The order of its spins splits polarisations that the given structure makes alike, so the spread of the onsets is unsure, and the birefringence may owe something to that order.", "A weaker band lies below the main absorption, and the onset at 1 per μm may be either's.", "The remaining notes are on the crystal's structure and ground state.", "A distortion to a lower symmetry strains the crystal by up to 0.6% and shifts atoms by up to 0.07 Å, which is averaged out in the structure that is given."]}, "run_times": {"this_property": ["HSE06 single point with band energies, 2 runs (18 atoms, 3×3×3 k-mesh, bands at 5 k-points, spin-polarised): 7.8 to 7.9 min each on 16 vCPUs (Intel Xeon).", "PBEsol+U single point, 2 runs (18 atoms, 2×2×2 k-mesh, spin-polarised): 27 to 38 s each on 4 vCPUs (Intel Xeon).", "PBEsol+U search for the lowest filling of the orbitals (18 atoms, 2×2×2 k-mesh, spin-polarised, light settings): 3.3 min on 4 vCPUs (Intel Xeon).", "r²SCAN single point with independent-particle optics, 2 runs (18 atoms, 5×5×5 k-mesh, spin-polarised): 76 s (1 k-point for the optics, 66 empty bands) and 13 min (103 empty bands, k·p interpolation between the k-points) on 16 vCPUs (Intel Xeon).", "Together these used 8.3 vCPU-hours."]}}